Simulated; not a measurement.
{"formula": "Li4BiMnO6", "space_group": "C2", "property": "electric field gradients and quadrupole couplings", "method": {"name": "r²SCAN+U (U = 1.7 eV on Mn)", "program": "dft", "known_error": "In our tests on 74 crystals, none a known magnet or with a U, 83 quadrupole couplings lay typically 10% from the measured ones, but small ones can be far off, and in four salts with nearly degenerate d orbitals Fe's Mössbauer splittings were mostly 1.6 to 3 times too large."}, "notes": ["The gradients are for atoms at rest. Vzz is the tensor's principal value of largest size. A coupling is the size of eQVzz/h, for the isotope's tabulated quadrupole moment Q (Stone, IAEA, INDC(NDS)-0833, 2021, and for Bi arXiv:2503.19488). A site's number counts its element's sites in the structure's order. The gradients are calculated with harder PAW data than usual, which can change the gradients at elements other than Bi by about a tenth.", "Spin–orbit coupling is left out, which can move the gradients at and beside Bi. In our tests it moved some heavy elements' by next to nothing, and Bi's in Bi₂Se₃ by over half.", "The gradients are those of the magnetic state, whose order, uneven filling of the orbitals or slight distortion can give a site a gradient or an asymmetry that the structure's symmetry forbids. Where it makes a site's atoms differ, the largest is given. An NQR line leaves out the hyperfine field of that order, which would split it.", "The remaining notes are on the crystal's structure and ground state.", "In our tests on oxides, the gap in r²SCAN with a U missed measured ones by 0.5 eV on average, and was about as often too wide as too narrow.", "r²SCAN+U can choose the wrong magnetic order, or give one to a crystal that really has none."], "caution": "The crystal's structure or ground state is in some doubt; see the notes after the results.", "structure": {"cell": {"a": 5.19, "b": 9.258, "c": 5.145, "beta": 107.85}, "sites": [["Li", "2a", 0, 0, 0], ["Li", "2a", 0, 0.3094, 0], ["Li", "2a", 0, 0.6696, 0], ["Li", "2b", 0, 0.1573, 0.5], ["Bi", "2b", 0, 0.4927, 0.5], ["Mn", "2b", 0, 0.8232, 0.5], ["O", "4c", 0.2344, 0.8266, 0.2765], ["O", "4c", 0.2357, 0.6556, 0.7431], ["O", "4c", 0.2492, 0.4779, 0.2552]], "relaxed_in": "r²SCAN+U (U = 1.7 eV on Mn)", "starting_structure": "a calculated one from the Open Quantum Materials Database"}, "values": {"sites": {"Li1": {"Vzz_1e21_V_per_m2": 0.049, "asymmetry": 0.19, "isotope": "7Li", "quadrupole_coupling_size_MHz": 0.047, "highest_NQR_line_MHz": 0.024}, "Li2": {"Vzz_1e21_V_per_m2": 0.101, "asymmetry": 0.09, "isotope": "7Li", "quadrupole_coupling_size_MHz": 0.097, "highest_NQR_line_MHz": 0.049}, "Li3": {"Vzz_1e21_V_per_m2": -0.133, "asymmetry": 0.25, "isotope": "7Li", "quadrupole_coupling_size_MHz": 0.129, "highest_NQR_line_MHz": 0.065}, "Li4": {"Vzz_1e21_V_per_m2": -0.065, "asymmetry": 0.09, "isotope": "7Li", "quadrupole_coupling_size_MHz": 0.063, "highest_NQR_line_MHz": 0.032}, "Bi": {"Vzz_1e21_V_per_m2": -16.2, "asymmetry": 0.28, "Vzz_axis": "towards a neighbouring O", "isotope": "209Bi", "quadrupole_coupling_size_MHz": 165, "highest_NQR_line_MHz": 27.4}, "Mn": {"Vzz_1e21_V_per_m2": 6.37, "asymmetry": 0.01, "isotope": "55Mn", "quadrupole_coupling_size_MHz": 50.8, "highest_NQR_line_MHz": 15.2}, "O1": {"Vzz_1e21_V_per_m2": -6.9, "asymmetry": 0.69, "isotope": "17O", "quadrupole_coupling_size_MHz": 4.27, "highest_NQR_line_MHz": 1.19}, "O2": {"Vzz_1e21_V_per_m2": 8.11, "asymmetry": 0.57, "isotope": "17O", "quadrupole_coupling_size_MHz": 5.02, "highest_NQR_line_MHz": 1.43}, "O3": {"Vzz_1e21_V_per_m2": 8.88, "asymmetry": 0.41, "isotope": "17O", "quadrupole_coupling_size_MHz": 5.5, "highest_NQR_line_MHz": 1.6}}}, "ground_state": {"method": "r²SCAN+U", "program": "dft", "energy_above_hull_meV_per_atom": 88, "magnetic_order": "antiferromagnetic"}, "notes_on_the_results": {"notes": ["By Löwdin's projections, Bi's p orbital along the axis of Vzz holds 0.60 electrons, and the two across it 0.60 each on average. These counts move charge from anions to cations, so they compare only between sites with like neighbours, and to about 0.03 electron. In our tests an imbalance of under 0.2 electron followed the gradient poorly.", "The remaining notes are on the crystal's structure and ground state.", "The electrons with a U may settle in several states, and this is the lowest that a search found in this cell."]}, "run_times": {"this_property": ["r²SCAN+U single point with electric field gradients (24 atoms, 168 k-points, spin-polarised, 800 eV cutoff): 72 s on 16 vCPUs (Intel Xeon).", "r²SCAN+U single point (24 atoms, 168 k-points, spin-polarised): 48 s on 16 vCPUs (Intel Xeon).", "Together these used 32 vCPU-minutes."]}}